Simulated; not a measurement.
{"formula": "K2Tl2ZnF6", "space_group": "C2/m", "property": "refractive index and optical absorption", "method": {"name": "r²SCAN by independent particles, moved to HSE06's gap, without excitons, local fields, phonons or spin–orbit coupling", "program": "dft", "known_error": "In our tests on 54 crystals with direct gaps over 1.2 eV, it missed the refractive index measured below the gap by 3% on average, while Abbe numbers were about a quarter too high, and absorption near the edge was often only half the measured."}, "notes": ["If p, d or f levels of Tl form a band edge, spin–orbit coupling mixes them, which can brighten a weak or forbidden transition, though not one that parity forbids, and can shrink the spread between polarisations.", "The onsets share the error of HSE06's gap. In our tests on ten halides of Tl or Pb, HSE06 without spin–orbit coupling missed the measured gap by 0.3 eV on average, either way.", "In our tests on five halides of Tl or Pb, HSE06's gap with the coupling was 0.4 to 1.0 eV narrower than the measured one.", "Coordinates of k are in the reciprocal axes of the conventional cell.", "The remaining notes are on the crystal's structure and ground state.", "Without spin–orbit coupling, the gap in r²SCAN of a halide of Tl or Pb is typically about 10% too narrow.", "With spin–orbit coupling a gap in r²SCAN is usually too narrow, so it needn't be nearer the real one than the gap without."], "caution": "Some of these results are doubtful; see the notes after them.", "values": {"refractive_index_at_long_wavelengths": 1.66, "electronic_permittivity": 2.75, "refractive_index_at_589_nm": 1.69, "refractive_index_at_589_nm_by_polarisation": {"nearly perpendicular to the ab plane": 1.68, "along b": 1.68, "at 5° from a": 1.73}, "birefringence_at_long_wavelengths": 0.038, "birefringence_at_589_nm": 0.051, "abbe_number": 27, "onset_of_direct_absorption_at_1_per_μm_eV": 4.96, "onset_above_band_gap_eV": 0.45, "onset_of_direct_absorption_at_10_per_μm_eV": 5.07, "direct_absorption_at_589_nm_per_μm": 0, "efficiency_of_an_ideal_solar_cell_0.5_μm_thick_by_direct_absorption_percent": 0.0}, "structure": {"cell": {"a": 6.51, "b": 10.649, "c": 6.319, "beta": 105.48}, "sites": [["K", "4g", 0, 0.3442, 0], ["Tl", "4h", 0, 0.1734, 0.5], ["Zn", "2a", 0, 0, 0], ["F", "4i", 0.1884, 0, 0.7697], ["F", "8j", 0.1846, 0.1363, 0.1775]], "relaxed_in": "r²SCAN", "starting_structure": "a calculated one from the Alexandria database"}, "ground_state": {"method": "r²SCAN", "program": "dft", "energy_above_hull_meV_per_atom": 74, "magnetic_order": "none"}, "notes_on_the_results": {"notes": ["Every transition is moved up by 0.81 eV, which makes the least direct gap 4.95 eV, as in HSE06. The band gap in HSE06 is 4.52 eV, and without phonons nothing is absorbed between the two.", "The transition across r²SCAN's least direct gap, at a point near k = (0.22, 1, 0.19), is weak: its Kane energy 2|p|²/m is 0.56 eV, as a mean over polarisations. The first transition at that point whose mean Kane energy is 1 eV or more lies 0.31 eV higher.", "Some polarisation reaches 1 per μm at 4.95 eV, and at 5.21 eV all of them do, a spread of 0.25 eV. The first polarisation lies along b and the last nearly perpendicular to the ab plane, 90° apart.", "Up to 12 eV, the mean ε₂, smoothed by 0.1 eV, has peaks of 3.0 at 5.2 eV, 2.4 at 6.3 eV and 3.4 at 8.0 eV.", "Spin–orbit coupling, which is left out, narrows the least direct gap by 0.24 eV, and may move the onsets by as much."]}, "run_times": {"this_property": ["HSE06 single point with band energies (11 atoms, 3×3×3 k-mesh, bands at 7 k-points): 17 s on 16 vCPUs (Intel Xeon).", "r²SCAN single point with independent-particle optics (11 atoms, 84 k-points, 91 bands, k·p interpolation between the k-points): 95 s on 4 vCPUs (Intel Xeon).", "r²SCAN single point with independent-particle optics (11 atoms, 84 k-points, 1 k-point for the optics, 23 empty bands): 33 s on 4 vCPUs (Intel Xeon).", "Together these used 13 vCPU-minutes."]}}